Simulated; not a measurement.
{"formula": "FeCo5", "space_group": "P4/mmm", "property": "magnetocrystalline anisotropy and orbital moments", "method": {"name": "r²SCAN with spin–orbit coupling, in the projected form, by second variation, summed by tetrahedra", "program": "dft", "known_error": "On 20 ferromagnetic metals in our tests, given their measured structures and orders, it had the measured easy direction for 16 and the anisotropy constant within a factor of two for 10, but another order can reverse its sign. r²SCAN has no unique form for spins that can tilt. On 60 random magnets with small cells, in the DFT code but with smearing, older PAW data and coarser k-meshes, the spin–orbit part in its multicollinear form, which we trust less, differed from the projected form's by a median of 21%, and had the other sign for 6. In the projected form, second variation came within 10% of self-consistent runs for 56 of the 58 of those that had both."}, "notes": ["The anisotropy is for 0 K, and includes the dipolar energy. We haven't tested the orbital moments against measurements.", "An element's sites are numbered as they come in the structure.", "The remaining notes are on the crystal's structure and ground state.", "r²SCAN puts the magnetic metals Cr, Fe and Co too low in energy beside many of their compounds, so one that has been made can seem unstable, most of all where that element is among its competing phases.", "r²SCAN can give a metal moments that are too large, or that the real one lacks, and can choose the wrong order."], "caution": "The crystal's structure or ground state is in some doubt; see the notes after the results.", "structure": {"cell": {"a": 2.479, "c": 10.73}, "sites": [["Fe", "1a", 0, 0, 0], ["Co", "1d", 0.5, 0.5, 0.5], ["Co", "2g", 0, 0, 0.3357], ["Co", "2h", 0.5, 0.5, 0.1751]], "relaxed_in": "r²SCAN", "starting_structure": "a calculated one from the Alexandria database"}, "values": {"anisotropy_constant_MJ_per_m3": -0.31, "anisotropy_energy_meV_per_magnetic_atom": -0.021, "easy_plane_at_right_angles_to": "c", "direction_is_clear_of_the_k_point_error": true, "field_that_turns_it_out_of_the_plane_T": 0.37, "spin_magnetisation_T": 2.1, "orbital_moments_μB": {"spins along c": {"Fe": 0.056, "Co1": 0.072, "Co2": 0.075, "Co3": 0.081}, "spins along a": {"Fe": 0.06, "Co1": 0.076, "Co2": 0.074, "Co3": 0.081}}}, "ground_state": {"method": "r²SCAN", "program": "dft", "energy_above_hull_meV_per_atom": 74, "magnetic_order": "ferromagnetic"}, "notes_on_the_results": {"notes": ["Spin–orbit coupling is added to the collinear state by second variation. In r²SCAN the spin moments within atomic spheres are Fe 2.90, Co1 1.96, Co2 1.93, Co3 1.93 μB. The magnetic atoms are taken to be those of Fe, Co1, Co2 and Co3.", "The spins lie in the plane at right angles to c. Along c they cost 0.0212 meV per magnetic atom more, so K = −0.309 MJ/m³, to within about 0.043 from the k-points and how they are summed.", "In meV per magnetic atom, the energy along a less that along c is made of −0.0187 from spin–orbit coupling in second variation with smearing, +0.0000 from removing the smearing and −0.0026 from the dipolar fields between the atoms (without a sample's shape). Half the change in each element's spin–orbit energy is Fe +0.0042, Co −0.0231. That splits what two elements cause together equally between them, and would add up to the first part if second order were exact.", "Orbital moments are means over a site's atoms, projected on orthogonalised (Löwdin) atomic orbitals, in second variation, and positive where parallel to the atom's spin.", "As a magnet it has no easy axis, and so no magnetic hardness.", "The dipolar part is summed over the spin density of the run without spin–orbit coupling. It leaves out each atom's field on itself, taking an atom to be all the points that lie nearest to it.", "In its projected form, r²SCAN sees the spin density only along the direction that is being tested, so a tilt of the spins away from that direction has no exchange field.", "The finest k-mesh has 5,184 points. The directions' energies are summed on it by tetrahedra, which have no smearing but converge more slowly with the k-mesh. The density, the spin and orbital moments and the elements' shares have a Gaussian smearing of 0.1 eV. The PAW data and the cutoff, of 561 eV, are the defaults of the DFT code.", "The remaining notes are on the crystal's structure and ground state.", "Another structure of this formula, one from Alexandria in space group Cmmm, lies 14 meV per atom below the crystal."]}, "run_times": {"this_property": ["r²SCAN single point (6 atoms, 648 k-points, spin-polarised): 18 s on 4 vCPUs (Intel Xeon).", "NumPy and SciPy, dipolar sum over the spin density: 3 s on 4 vCPUs (Intel Xeon).", "r²SCAN single point with force-theorem magnetic anisotropy, continued from the converged state (6 atoms, 648 k-points, 5,184-point k-mesh for the non-self-consistent bands, spin-polarised): 3.0 min on 4 vCPUs (Intel Xeon).", "Together these used 13 vCPU-minutes."]}}